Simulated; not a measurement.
{"formula": "Li2CaGeO4", "space_group": "I-42m", "property": "point defect", "of": {"defect": "Ni on Li's site"}, "method": {"name": "HSE06 supercell at one k-point, with the atoms held where r²SCAN left them after a search in PBEsol, and corrected for its size", "program": "VASP 6.6.1, with our DFT code for the band gap and the permittivities, and pydefect 0.10.1 for the correction", "known_error": "Twelve levels of V to Ni in five semiconductors, none an oxide or halide, lay 0.2 eV too near the valence band on average and up to 0.75."}, "notes": ["Charges from +3 to −3 were calculated, in a supercell of 64 atoms whose images lie 9.8 Å apart. There, at one mean-value k-point, away from Γ, VASP relaxed 35 defect structures with PBEsol, and then, with r²SCAN, the best at each charge that the defect held. A relaxation stops, often at its first step in the second functional, once it is predicted to gain under 4 meV more in the first or 8 meV in the second, and that gain is counted. One that runs out of steps may have up to 50 meV left. The size correction (after Kumagai and Oba) uses a static permittivity of 8.2 to 12.1 by axis.", "Where Ni has a partly filled d or f shell, its levels are less sure, since its structures and spins come from semilocal functionals, and a hybrid too can misplace such a shell.", "Only the nearest neighbours are listed, so longer bonds may be left out.", "The remaining notes are on the crystal's structure and ground state.", "The gap in r²SCAN is typically 20 to 30% too narrow, by our tests."], "caution": "Some of these results are doubtful; see the notes after them.", "structure": {"cell": {"a": 5.124, "c": 6.583}, "sites": [["Li", "4d", 0, 0.5, 0.25], ["Ca", "2a", 0, 0, 0], ["Ge", "2b", 0, 0, 0.5], ["O", "8i", 0.2019, 0.2019, 0.3508]], "relaxed_in": "r²SCAN", "starting_structure": "a measured one from the Crystallography Open Database"}, "values": {"host_band_gap_eV": 6.17, "stable_charges": null, "transition_levels": [{"charges": "+2/+1", "above_valence_band_eV": 0.32, "below_conduction_band_eV": 5.86}, {"charges": "+1/0", "above_valence_band_eV": 3.62, "below_conduction_band_eV": 2.55}, {"charges": "0/-2", "above_valence_band_eV": null, "below_conduction_band_eV": null}]}, "ground_state": {"method": "r²SCAN", "program": "our DFT code", "energy_above_hull_meV_per_atom": 0, "magnetic_order": "none"}, "notes_on_the_results": {"notes": ["VASP then ran HSE06 on seven of the defect's structures and on the perfect cell, with the atoms held. Those are the states that were stable in r²SCAN or might become so, with any other spin that lay lowest in PBEsol but that neither of the two could hold, and the hybrid hasn't tested any other charge. The valence-band top is the perfect cell's highest level, moved by r²SCAN's step from its k-point to the true top, and the gap of 6.2 eV is HSE06's by our DFT code.", "The study in r²SCAN has these doubts. The closed shell at a charge of −1 came out unstable beside a stable open one, from whose structure it wasn't started. So a lower form or spin of it may have been missed, and its energy and levels aren't settled. The hybrid ran only on its structures, so a level beside a charge of −1 isn't settled here either.", "As the Fermi level rises through the gap, the defect's charge seems to go from +2 to +1, then 0, then −2. (+2/+1) lies 0.32 eV above the valence-band top and 5.86 eV below the conduction-band bottom. (+1/0) lies 3.62 eV above the valence-band top and 2.55 eV below the conduction-band bottom. (0/−2) isn't settled, and came out 5.61 eV above the valence-band top and 0.56 eV below the conduction-band bottom. It takes more than one electron at once (negative U), and there the charge −1 lies 0.52 eV higher.", "Counting from the valence-band top, the study from r²SCAN's energies, in the same gap, has (+2/+1) at 0.88 eV; (+1/0) at 3.56 eV; (0/−2) at 5.48 eV; (−2/−3) at 6.00 eV. Not all of that study's levels are settled.", "At a charge of +1, with two unpaired electrons and 87% of the atoms' spin on one Ni, it has 4 O at 1.94 Å, where Li had 4 O at 1.96 Å. At a charge of 0, with one unpaired electron and 93% of the atoms' spin on one Ni, it has 4 O at 2.01 Å, where Li had 4 O at 1.96 Å. At a charge of +2, with one unpaired electron and 82% of the atoms' spin on one Ni, it has 4 O at 1.84 Å, where Li had 4 O at 1.96 Å. At a charge of −2, with one unpaired electron and 86% of the atoms' spin on one Ni, it has 3 O at 1.92 to 2.32 Å, where Li had 4 O at 1.96 Å (of which 1 O is now 2.46 Å away), and lies 0.5 Å off the site, and one O atom has moved 1.1 Å off its site.", "In r²SCAN another spin lay about as low at a charge of +2. The hybrid may not have been run with that spin, so such a charge may be more stable than it seems here.", "HSE06 often makes so wide a gap too narrow, by a few tenths of an eV or, in the widest, by over 2 eV, so levels may lie further from one edge or both than is given, and one just inside the true gap may be missed."]}, "run_times": {"this_property": ["Our DFT code, r²SCAN single point (8 atoms, 5×5×5 k-mesh): 5 s on 4 vCPUs (AMD EPYC).", "Our DFT code, HSE06 single point with band energies (8 atoms, 75 k-points, bands at 3 k-points): 18 s on 16 vCPUs (AMD EPYC).", "Our DFT code, r²SCAN single point with band energies (8 atoms, 6×6×6 k-mesh, bands at 4 k-points): 7 s on 4 vCPUs (AMD EPYC).", "Our DFT code, r²SCAN DFPT Γ-point phonons, permittivity and Born charges with their ground state (8 atoms, 5×5×5 k-mesh, further k-points of its own for the field's response): 22 s on 4 vCPUs (AMD EPYC).", "pydefect, finite-size charge corrections, 46 runs: 2 to 4 s each on 4 vCPUs, summing to 1.9 min.", "Its runs, timed or not, include those on the perfect crystal, and the semilocal search for the defect's structures."]}}